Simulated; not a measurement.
{"conductor": "Mo (bcc)", "boundary": "Σ13 (431)[-111] symmetric tilt boundary", "disorientation_deg": 27.8, "guest": "Zn", "series": ["The resistance that guests add to the Σ13 (431)[-111] symmetric tilt boundary of Mo (bcc)", "The resistance that Zn adds to conductors' grain boundaries"], "method": "Landauer transmission at zero bias between two semi-infinite perfect crystals, from plane-wave PAW DFT in our DFT code, in r²SCAN, PBEsol and LAK (the meta-GGA of Lebeda, Aschebrock and Kümmel), all on one structure. The junction's potential comes from a slab of 78 atoms, with about 15 Å or more of each crystal, k-points that span 38 Å or more, a Gaussian smearing of 0.1 eV and no search for lower electronic states. Each crystal's potential comes from a bulk run of its own. The plane waves fade out smoothly around 450 eV in r²SCAN, 300 eV in PBEsol and 570 eV in LAK. The conductance per area, G, is averaged over the electrons' energies at 300 K, with the atoms at rest, and is summed over 1,030 inequivalent k-points in r²SCAN, which the program refined. With G₁ and G₂ the perfect crystals' ballistic conductances, the specific resistance is 1/G − (1/G₁ + 1/G₂)/2, a formula that takes the arriving electrons' directions to be randomised. 1 fΩ m² is 10⁻¹⁵ Ω m². Those sizes and methods are of the cell with 3.95 guests per nm². The clean boundary has the same cutoffs, in its own repeat.", "structure_found_by": "The clean boundary is flat, ordered and at 0 K. 2,399 trials on interatomic potentials, ranked by the learned potential PET-MAD, proposed its forms. r²SCAN relaxed the best in a periodic bicrystal, whose boundaries are about 13 Å apart, and this is the lowest that ended soundly, or the simplest that ties with it. It was then set between two perfect crystals at r²SCAN's lattice, which were held at the offset of that bicrystal's grains, and r²SCAN relaxed the 19 Å between them again, in a slab with about 7 Å or more of each. At 0.99 guests per nm², a learned potential proposed the guest's sites, r²SCAN relaxed 6 of them, and the lowest sound one was taken. Each denser cell starts from that site in a smaller repeat, with no new search, so it needn't be the lowest form at its coverage, and whether it would form wasn't calculated. Every cell was relaxed as a bicrystal with guests at one of its two boundaries, whose grains could part and slide, and then between perfect crystals as the clean one was. The guests are an ordered array, and not a random one. The dilute guest had no moment over 0.1 μB, so no cell has spin.", "tests": "On 15 ordered grain boundaries in 11 conductors, 25 Å of each crystal in the slab changed the resistance by at most 0.5%. Relaxing a region about 10 Å thicker around each of those boundaries changed its resistance by at most 2%. As a second code, SIESTA with TBtrans repeated 200 of our smaller ordered boundaries in PBEsol, on the same structures and by the same formula. Of those, 95 had a guest, and 183 were drawn at random. It gave no result on 2 more. Our DFT code's whole resistance differed from SIESTA's by a median 1.3%, and by at most 20%. In seven null tests, in which the guest was the host's own atom in a shaken supercell, the resistance came within 1.5% of the clean boundary's, and our margin for a real change is twice that. Without the refined run, what the guests add in the main method moved by a median 0.2% of the clean boundary's resistance, and by at most 3%, in 51 cells of 19 cases. A null test at copper's coherent twin was then 3.6% off, so without that run the margin is 7% at a boundary that reflects under a tenth.", "lab_check": "We found no usable measurement of what a known amount of an impurity adds to a boundary's resistance. On elemental metals' clean boundaries this method missed its lab check, as in earlier studies, since real polycrystals resisted up to several times as much.", "the_dilute_site": {"about": "In r²SCAN, PBEsol and RPBE, on r²SCAN's structures, scaled to each method's lattice, at a fixed length and at 0 K. A negative energy favours the boundary over the guest's lowest site in the bulk. In 20 tests, twice the area moved such an energy by about 0.04 eV on average (3 to 6% of the mean size), and by 0.2 eV at most. The lab check above isn't of these energies.", "sort": "in place of Mo", "distance_from_the_boundary's_plane_A": 0.65, "segregation_energy_eV": {"r²SCAN": -0.43, "PBEsol": -0.38, "RPBE": -0.33}}, "by_coverage": [{"guests_per_nm2": 0.99, "guests'_spacing_along_their_rows_and_between_those_A": [10.3, 9.8], "doubts": ["Some of these results are doubtful; see the notes after them."], "results": {"r²SCAN": {"specific_resistance_fOhm_m2": 0.879, "conductance_per_fOhm_m2": 0.5804, "perfect_crystal's_ballistic_conductance_per_fOhm_m2": 1.19, "percent_of_channels_reflected": 51.0, "program's_estimate_of_the_k_sum's_error_in_the_conductance_percent": 0.9}, "PBEsol": {"specific_resistance_fOhm_m2": 0.841, "conductance_per_fOhm_m2": 0.6044, "perfect_crystal's_ballistic_conductance_per_fOhm_m2": 1.23, "percent_of_channels_reflected": 50.8, "program's_estimate_of_the_k_sum's_error_in_the_conductance_percent": 0.8}, "LAK": {"specific_resistance_fOhm_m2": 0.932, "conductance_per_fOhm_m2": 0.5529, "perfect_crystal's_ballistic_conductance_per_fOhm_m2": 1.14, "percent_of_channels_reflected": 51.5, "program's_estimate_of_the_k_sum's_error_in_the_conductance_percent": 0.8}}, "clean_boundary's_specific_resistance_fOhm_m2": {"r²SCAN": 0.811, "PBEsol": 0.77, "LAK": 0.863}, "added_resistance_fOhm_m2": {"r²SCAN": 0.069, "PBEsol": 0.07, "LAK": 0.069}, "added_as_percent_of_the_clean": {"r²SCAN": 8, "PBEsol": 9, "LAK": 8}, "agreement": "All 3 methods with a value have it raise the resistance, by 8% to 9%.", "in_r²SCAN": {"guest's_neighbours_within_1.25_times_its_shortest_bonds_A": {"Mo": [2.52, 2.56, 2.66, 2.72, 2.73, 2.74, 2.88, 2.88, 2.9, 3.06, 3.17]}, "widening_over_the_clean_boundary_A": -0.03, "grains'_slide_from_the_start_A": 0.04, "largest_change_in_a_distance_under_3.5_A_from_the_start_A": 0.03, "guest's_Bader_charge_e": -0.4}, "notes_on_the_results": {"doubts": ["In r²SCAN and PBEsol and LAK this cell or the clean one lacks the second, refined self-consistent run, so their difference is less sure.", "In the transmission's longer slab r²SCAN leaves a force of 0.11 eV/Å on a relaxed atom."]}}, {"guests_per_nm2": 3.95, "guests'_spacing_along_their_rows_and_between_those_A": [2.7, 9.3], "doubts": ["Some of these results are doubtful; see the notes after them."], "results": {"r²SCAN": {"specific_resistance_fOhm_m2": 0.964, "conductance_per_fOhm_m2": 0.5524, "perfect_crystal's_ballistic_conductance_per_fOhm_m2": 1.18, "percent_of_channels_reflected": 53.3, "program's_estimate_of_the_k_sum's_error_in_the_conductance_percent": 0.8}, "PBEsol": {"specific_resistance_fOhm_m2": 0.93, "conductance_per_fOhm_m2": 0.5726, "perfect_crystal's_ballistic_conductance_per_fOhm_m2": 1.22, "percent_of_channels_reflected": 53.3, "program's_estimate_of_the_k_sum's_error_in_the_conductance_percent": 0.7}, "LAK": {"specific_resistance_fOhm_m2": 1.01, "conductance_per_fOhm_m2": 0.5293, "perfect_crystal's_ballistic_conductance_per_fOhm_m2": 1.14, "percent_of_channels_reflected": 53.4, "program's_estimate_of_the_k_sum's_error_in_the_conductance_percent": 0.8}}, "clean_boundary's_specific_resistance_fOhm_m2": {"r²SCAN": 0.811, "PBEsol": 0.77, "LAK": 0.863}, "added_resistance_fOhm_m2": {"r²SCAN": 0.154, "PBEsol": 0.16, "LAK": 0.147}, "added_as_percent_of_the_clean": {"r²SCAN": 19, "PBEsol": 21, "LAK": 17}, "agreement": "All 3 methods with a value have it raise the resistance, by 17% to 21%.", "in_r²SCAN": {"guest's_neighbours_within_1.25_times_its_shortest_bonds_A": {"Mo": [2.48, 2.52, 2.65, 2.67, 2.79, 2.8, 2.88, 3.13], "Zn": [2.73, 2.73]}, "widening_over_the_clean_boundary_A": -0.1, "grains'_slide_from_the_start_A": 0.19, "largest_change_in_a_distance_under_3.5_A_from_the_start_A": 0.14, "guest's_Bader_charge_e": -0.38}, "notes_on_the_results": {"doubts": ["In r²SCAN and PBEsol and LAK this cell or the clean one lacks the second, refined self-consistent run, so their difference is less sure.", "In the transmission's longer slab r²SCAN leaves a force of 0.12 eV/Å on a relaxed atom."]}}], "the_boundary": {"about": "In r²SCAN, for the clean boundary in the periodic bicrystal. A bond joins atoms within 3.8 Å. An atom is disturbed if its neighbours lie, as a root mean square, over a tenth of the shortest bond from their places in either grain.", "lattice_constants_A": [3.151, 3.151, 3.151], "energy_J_m2": 1.931, "excess_volume_A3_per_A2": 0.25, "repeat's_area_A2": 25.3, "the_boundary's_plane_is": "a glide plane", "disturbed_atoms_per_nm2": 31.6, "net_bonds_missing_per_nm2": 7.9, "shortest_distances_A": {"bicrystal": {"Mo–Mo": 2.49}, "bulk": {"Mo–Mo": 2.73}}}, "structure_at_3.95_guests_per_nm2": {"guest's_place_among_the_atoms_between_counted_from_0": 14, "repeat_in_the_plane_A": [[2.7287, 0.0, 0.0], [0.9096, 9.2756, 0.0]], "lower_crystal": {"fills_the_heights_below_A": 3.216, "vectors_A": [[2.7287, 0.0, 0.0], [0.9096, 9.2756, 0.0], [-0.9096, 2.4973, 0.6179]], "atoms_A": [["Mo", 1.581, 8.206, 6.614]]}, "atoms_between_A": [["Mo", 1.586, 4.992, 3.524], ["Mo", 3.391, 7.49, 4.141], ["Mo", 1.568, 0.707, 4.756], ["Mo", 0.667, 3.197, 5.379], ["Mo", 2.481, 5.703, 5.988], ["Mo", 1.567, 8.216, 6.621], ["Mo", 2.493, 1.425, 7.248], ["Mo", 1.583, 3.92, 7.829], ["Mo", 0.656, 6.429, 8.436], ["Mo", 2.472, 8.926, 9.131], ["Mo", 0.651, 2.116, 9.696], ["Mo", 2.517, 4.669, 10.252], ["Mo", 1.522, 7.058, 10.855], ["Mo", 2.481, 0.313, 11.689], ["Zn", 1.897, 2.889, 11.929], ["Mo", 2.327, 7.522, 13.167], ["Mo", 3.181, 4.984, 13.278], ["Mo", 1.193, 2.328, 14.244], ["Mo", 3.125, 9.212, 14.854], ["Mo", 1.325, 6.632, 15.444], ["Mo", 2.171, 4.186, 15.94], ["Mo", 0.374, 1.698, 16.667], ["Mo", 2.207, 8.458, 17.283], ["Mo", 3.117, 5.946, 17.874], ["Mo", 1.271, 3.471, 18.469], ["Mo", 2.193, 0.966, 19.128], ["Mo", 1.28, 7.734, 19.735], ["Mo", 2.194, 5.241, 20.349], ["Mo", 0.367, 2.754, 20.961], ["Mo", 1.296, 0.256, 21.586]], "upper_crystal": {"fills_the_heights_above_A": 21.891, "vectors_A": [[-2.7287, 0.0, 0.0], [-0.9096, -9.2756, 0.0], [0.9096, -2.4973, 0.6179]], "atoms_A": [["Mo", 1.287, 3.468, 18.493]]}}, "run_times": ["r²SCAN relaxation between two leads, in our DFT code (52 atoms): 11 s on one H200.", "r²SCAN relaxation of a bicrystal and its third vector, in our DFT code, 2 runs (160 atoms): 113 to 424 s each on 32 vCPUs (Intel Xeon).", "r²SCAN relaxation between two leads, in our DFT code, 2 runs (52 to 208 atoms): 157 to 1,934 s each on 32 vCPUs (Intel Xeon).", "r²SCAN transmission in our DFT code (312 atoms): 568 s on one H100.", "PBEsol transmission in our DFT code (312 atoms): 493 s on one H100.", "LAK transmission in our DFT code (312 atoms): 850 s on one H100.", "r²SCAN transmission in our DFT code, 2 runs (78 atoms): 981 to 1,476 s each on 32 vCPUs (AMD EPYC, AMD EPYC 9755).", "PBEsol transmission in our DFT code, 2 runs (78 atoms): 988 to 1,129 s each on 32 vCPUs (AMD EPYC 9755, Intel Xeon).", "LAK transmission in our DFT code, 2 runs (78 atoms): 1,212 to 1,971 s each on 32 vCPUs (AMD EPYC 9755, Intel Xeon).", "r²SCAN relaxation of a bicrystal and its third vector, in our DFT code, 2 runs (40 atoms): 51 to 124 s each on 16 vCPUs (Intel Xeon)."]}